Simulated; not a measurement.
{"formula": "Rb2Ba3Cu2Sb2S10", "space_group": "C2/m", "property": "band gap under pressure", "method": {"name": "r²SCAN+rVV10, from cells of slightly less and more volume with the shape and atoms relaxed, at 0 K", "program": "dft", "known_error": "In our tests of r²SCAN on nine mostly stiff crystals without moments, the gap's dE/d ln V was on average 1.0 eV from the measured one and its dE/dP 7 meV per GPa, though a soft crystal's error per GPa can be many times that."}, "notes": ["The slopes leave out spin–orbit coupling, which can change them.", "The remaining notes are on the crystal's structure and ground state.", "r²SCAN+rVV10 puts Cu's and Ag's filled d levels too high, so such a compound's gap is typically 0.6 to 1.1 eV too narrow, and can close."], "structure": {"cell": {"a": 15.878, "b": 7.344, "c": 9.257, "beta": 116}, "sites": [["Rb", "4i", 0.2895, 0, 0.066], ["Ba", "2a", 0, 0, 0], ["Ba", "4i", 0.1664, 0, 0.5098], ["Cu", "4h", 0, 0.2927, 0.5], ["Sb", "4i", 0.4331, 0, 0.7814], ["S", "4i", 0.3825, 0, 0.4919], ["S", "8j", 0.0653, 0.1464, 0.738], ["S", "8j", 0.1698, 0.2551, 0.2198]], "relaxed_in": "r²SCAN+rVV10", "starting_structure": "a calculated one from the Open Quantum Materials Database"}, "values": {"gap_slope_with_pressure_meV_per_GPa": -36.7, "gap_slope_with_log_volume_eV": 1.27, "least_direct_gap_slope_with_log_volume_eV": 1.58, "hydrostatic_bulk_modulus_GPa": 34.7}, "ground_state": {"method": "r²SCAN+rVV10", "program": "dft", "energy_above_hull_meV_per_atom": 0, "band_gap_eV": 1.5, "band_gap_with_spin_orbit_eV": 1.49, "magnetic_order": "none"}, "notes_on_the_results": {"notes": ["With 2% less and more volume (steps of 0.02 in ln V), and the shape and atoms relaxed, the pressure changes by +0.73 and −0.66 GPa, which is a bulk modulus of 34.7 GPa. Each 1% of volume changes a by 0.39%, b by 0.31% and c by 0.22%, and the angles too.", "The r²SCAN+rVV10 gap changes by −26 meV when squeezed and by +25 meV when stretched, so dE/d ln V is 1.27 eV and dE/dP is −36.7 meV per GPa.", "The least direct gap changes by −31 meV when squeezed and by +32 meV when stretched, so its dE/d ln V is 1.58 eV and its dE/dP is −45.7 meV per GPa."]}, "run_times": {"this_property": ["r²SCAN+rVV10 relaxation in a fixed cell, 7 runs (19 atoms, 100 k-points): from 15 s (1 step) to 39 s (5 steps) on 16 vCPUs (AMD EPYC), summing to 3.6 min.", "r²SCAN+rVV10 single point with band energies, 3 runs (19 atoms, bands at 37 k-points): from 12 s to 13 s (both of those: 3×3×3 k-mesh) on 16 vCPUs (AMD EPYC), summing to 38 s.", "Together these used 67 vCPU-minutes."]}}